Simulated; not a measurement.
{"formula": "Sr3Au2Zn2P4", "space_group": "P-3m1", "property": "relaxed structure and formation energy", "method": {"name": "r²SCAN", "program": "dft", "known_error": "On compounds other than oxides and halides in our tests, it missed measured formation enthalpies by 0.06 eV per atom and volumes by 1.6% on average. Its competing phases and elements may have used any of our builds. Put on one zero, their energies agreed within 0.13 meV per atom in nine of ten, but about one magnetic run in fifty ended in another state."}, "notes": ["A learned potential took the relaxation's first steps, and DFT finished it. No distortion of lower symmetry was looked for, except any that an order of spins or orbitals brings, so the crystal may be unstable against one.", "The values with spin–orbit coupling rest on a further run, with no atom moved. All the others leave it out.", "The hull is built from a list of measured and predicted phases of these elements, in the same method. Most of those were relaxed by a learned potential and then loosely by DFT, which in a few left the potential's cell as it was.", "In our tests the cohesive energies of 22 transition metals missed by 0.4 eV per atom on average, and a compound carries its elements' errors in proportion.", "A label such as Sr1 counts that element's sites, in the structure's order.", "Our list of phases has no other structure of this formula, so none was compared."], "caution": "Some of these results are doubtful; see the notes after them.", "structure": {"cell": {"a": 4.255, "c": 15.543}, "sites": [["Sr", "1a", 0, 0, 0], ["Sr", "2c", 0, 0, 0.2773], ["Au", "2d", "1/3", "2/3", 0.1388], ["Zn", "2d", "1/3", "2/3", 0.5582], ["P", "2d", "1/3", "2/3", 0.3996], ["P", "2d", "1/3", "2/3", 0.8613]], "relaxed_in": "r²SCAN", "before_relaxation": {"source": "a calculated one, made by putting other elements into a structure from the Materials Project or the Crystallography Open Database and relaxing it with the learned potential PET-OMat", "space_group": "P-3m1", "cell": {"a": 4.276, "c": 15.722}, "sites": [["Sr", "1a", 0, 0, 0], ["Sr", "2c", 0, 0, 0.279], ["Au", "2d", "1/3", "2/3", 0.1389], ["Zn", "2d", "1/3", "2/3", 0.5582], ["P", "2d", "1/3", "2/3", 0.3999], ["P", "2d", "1/3", "2/3", 0.8601]]}}, "values": {"formation_energy_eV_per_atom": -0.933, "energy_above_hull_meV_per_atom": 21, "cohesive_energy_eV_per_atom": 3.54, "band_gap_eV": 0.0, "states_at_fermi_level_per_eV_per_atom": 0.05, "unenhanced_sommerfeld_coefficient_mJ_per_K2_per_mol_of_atoms": 0.12, "density_g_per_cm3": 6.21, "volume_Å3_per_atom": 22.16, "magnetic_order": "none", "formation_energy_with_spin_orbit_eV_per_atom": -0.941, "band_gap_with_spin_orbit_eV": 0.0, "states_at_fermi_level_with_spin_orbit_per_eV_per_atom": 0.05, "dimensions_of_bonding": 3, "is_polar": false, "nearest_neighbours_Å": {"Au–P": 2.46, "Zn–P": 2.46, "Sr–P": 3.11}, "neighbours": {"Sr1": "6 P at 3.27 Å and 6 Au at 3.27 Å [SrP₆ octahedron, angles 81 to 99°]", "Sr2": "6 P (3 at 3.11 and 3 at 3.27 Å) and 3 Au at 3.27 Å [SrP₆ octahedron, angles 81 to 96°]", "Au": "3 P at 2.46 Å [AuP₃ trigonal plane]", "Zn": "4 P (1 at 2.46 and 3 at 2.54 Å) and 3 Zn at 3.05 Å [ZnP₄ tetrahedron, angles 105 to 114°]", "P1": "4 Zn (1 at 2.46 and 3 at 2.54 Å) and 3 Sr at 3.11 Å", "P2": "3 Au at 2.46 Å and 6 Sr at 3.27 Å"}, "shortest_distances_of_other_pairs_Å": {"Sr–Zn": 3.55}, "lowest_mixture_of_other_formulas": [{"formula": "SrAuP", "space_group": "P6_3/mmc", "share_of_atoms": 0.545, "formation_energy_eV_per_atom": -1.051, "structure_is_from": "the Materials Project"}, {"formula": "SrZn2P2", "space_group": "P-3m1", "share_of_atoms": 0.455, "formation_energy_eV_per_atom": -0.838, "structure_is_from": "the Materials Project"}], "energy_above_that_mixture_meV_per_atom": 21}, "notes_on_the_results": {"notes": ["The states at the Fermi level are averaged over about 0.1 eV. Its bands overlap so little that this average may be what gives it most of them, so they and the Sommerfeld coefficient are only rough.", "Through its 6 P, Sr1 shares faces with 2 Sr, edges with 6 Sr and 6 Au, and corners with 12 Sr (Sr–P–Sr 136°) and 6 Au. Through its 6 P, Sr2 shares a face with 1 Sr, edges with 6 Sr, 3 Au and 3 Zn, and corners with 6 Sr (Sr–P–Sr 136°), 3 Au and 6 Zn. Through its 3 P, Au shares edges with 6 Sr, and corners with 6 Sr and 6 Au (Au–P–Au 120°). Through its 4 P, Zn shares edges with 3 Sr and 3 Zn, and corners with 6 Sr and 6 Zn (Zn–P–Zn 114°).", "The formation energy is relative to fcc Sr (ferromagnetic in r²SCAN, unlike the real metal; the moments lower that metal by about 8 meV per Sr atom), fcc Au, hcp Zn and black P (measured enthalpies usually start from red P or else from white P, which lies higher).", "No lower state came from starting with parallel spins.", "It has no gap, as the valence and conduction bands overlap, by at least 0.06 eV.", "With spin–orbit coupling it has no gap, as the valence and conduction bands overlap by at least 0.08 eV. Without it there is none, as they overlap by at least 0.06 eV. The two overlaps come from different k-points, so a change in them needn't all be the coupling's.", "Its bands, in r²SCAN, touch or overlap only slightly, and that functional can close a real gap."]}, "run_times": {"relaxation_and_ground_state": ["r²SCAN single point, 5 runs (11 atoms): from 9 s (192 k-points, light settings) to 19 s (450 k-points) on 4 vCPUs (AMD EPYC), summing to 69 s.", "r²SCAN relaxation (11 atoms, 225 k-points, 4 steps): 10 s on 16 vCPUs (AMD EPYC).", "r²SCAN single point with band energies, 2 runs (11 atoms, 225 k-points): 10 s (bands at 115 k-points) and 17 s (bands at 406 k-points) on 16 vCPUs (AMD EPYC).", "r²SCAN single point with band energies, 2 runs (11 atoms, 225 k-points): 19 s (bands at 15 k-points) and 20 s (bands at 35 k-points) on 4 vCPUs (AMD EPYC).", "r²SCAN single point with density of states (11 atoms, 98 k-points, 784-point k-mesh for the density of states): 8 s on 16 vCPUs (AMD EPYC).", "r²SCAN+SOC single point with density of states (11 atoms, 98 k-points, 784-point k-mesh for the density of states): 65 s on 16 vCPUs (AMD EPYC).", "r²SCAN+SOC single point with band energies (11 atoms, 98 k-points, bands at 6 k-points): 8 s on 16 vCPUs (AMD EPYC).", "Together these used 39 vCPU-minutes."]}}